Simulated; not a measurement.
{"formula": "BaBPO5", "space_group": "P3_221", "property": "electric field gradients and quadrupole couplings", "method": {"name": "r²SCAN", "program": "dft", "known_error": "In our tests on 74 crystals, 83 quadrupole couplings of various elements lay typically 10% from the measured ones, and within 25% four times in five, though small ones can be far off."}, "notes": ["The gradients are for atoms at rest. Vzz is the tensor's principal value of largest size. A coupling is the size of eQVzz/h, for the isotope's tabulated quadrupole moment Q (Stone, IAEA, INDC(NDS)-0833, 2021). A site's number counts its element's sites in the structure's order.", "The remaining notes are on the crystal's structure and ground state.", "The gap in r²SCAN is typically 20 to 30% too narrow, by our tests."], "caution": "Some of these results are doubtful; see the notes after them.", "values": {"sites": {"Ba": {"Vzz_1e21_V_per_m2": -11.2, "asymmetry": 0.1, "isotope": "137Ba", "quadrupole_coupling_size_MHz": 64.0, "highest_NQR_line_MHz": 32.0}, "B": {"Vzz_1e21_V_per_m2": -0.85, "asymmetry": 0.73, "Vzz_axis": "along c", "isotope": "11B", "quadrupole_coupling_size_MHz": 0.835, "highest_NQR_line_MHz": 0.453}, "P": {"Vzz_1e21_V_per_m2": 5.42, "asymmetry": 0.95}, "O1": {"Vzz_1e21_V_per_m2": 10.2, "asymmetry": 0.46, "isotope": "17O", "quadrupole_coupling_size_MHz": 6.3, "highest_NQR_line_MHz": 1.82}, "O2": {"Vzz_1e21_V_per_m2": 10.6, "asymmetry": 0.6, "isotope": "17O", "quadrupole_coupling_size_MHz": 6.57, "highest_NQR_line_MHz": 1.86}, "O3": {"Vzz_1e21_V_per_m2": 7.97, "asymmetry": 0.26, "isotope": "17O", "quadrupole_coupling_size_MHz": 4.94, "highest_NQR_line_MHz": 1.46}}}, "structure": {"cell": {"a": 7.136, "c": 6.996}, "sites": [["Ba", "3a", 0.3939, 0, "2/3"], ["B", "3a", 0.9068, 0, "2/3"], ["P", "3b", 0.389, 0, "1/6"], ["O", "3b", 0.9596, 0, "1/6"], ["O", "6c", 0.1391, 0.3217, 0.9632], ["O", "6c", 0.1432, 0.5702, 0.7006]], "relaxed_in": "r²SCAN", "starting_structure": "a measured one from the Crystallography Open Database"}, "ground_state": {"method": "r²SCAN", "program": "dft", "energy_above_hull_meV_per_atom": 0, "magnetic_order": "none"}, "notes_on_the_results": {"notes": ["By Löwdin's projections, B's p orbital along the axis of Vzz holds 0.61 electrons, and the two across it 0.57 each on average. These counts move charge from anions to cations, so they compare only between sites with like neighbours, and to about 0.03 electron. So small an imbalance says little about the gradient.", "Where the asymmetry is near 1, Vzz's sign and axis say little."]}, "run_times": {"this_property": ["r²SCAN single point with electric field gradients (24 atoms, 144 k-points): 16 s on 4 vCPUs (AMD EPYC).", "r²SCAN single point (24 atoms, 144 k-points): 55 s on 4 vCPUs (AMD EPYC).", "Together these used 4.7 vCPU-minutes."]}}